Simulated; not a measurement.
{"material": "amorphous Ga₀.₈Si₀.₂O₁.₁₆N₀.₂₉ on monolayer MoTe₂", "family": "amorphous insulators on monolayer channels", "design": {"channel": "MoTe2", "host": "Ga", "guest": "Si", "share": 0.2, "nitrogen": 0.2}, "what": "one periodic stack of amorphous Ga₀.₈Si₀.₂O₁.₁₆N₀.₂₉ and monolayer MoTe₂, with two interfaces", "formula": "Ga56Mo12H8N22O83Si14Te24", "method": "A stack is periodic, with one perfect trigonal prismatic sheet of 12 formula units between the two faces of a film of the insulator. The film was melted and quenched alone by the learned potential PET-MAD, with every mass set to 25 u, and four hydrogens on each face, which extra anions balance (two H₂O in an oxide). Restraints kept it within 21 Å, the anions apart, and each hydrogen on an anion near its face. That potential, with D3's dispersion, laid the sheet on the film and set the stack's height. Then r²SCAN+rVV10 relaxed its atoms for up to about eight steps at Γ, and r²SCAN at one other k-point lined up the sheet and the film's middle by the potentials at their atoms. The insulator's edges are medians over 6 cells of the glass alone, which PET-MAD quenched and r²SCAN relaxed. They are from PBE0 with 1/ε∞ of exact exchange, in one snapshot of PET-MAD's zero-point and 300 K vibrations. The sheet is cut from the 2H crystal, as r²SCAN+rVV10 relaxes that. Its edges are the free sheet's in HSE06, each moved as spin–orbit coupling moves r²SCAN's. The code is our DFT code, but for the crystal, the spin–orbit shifts and the glass's ε∞, which are VASP's.", "check_against_measurements": {"summary": "This method failed its check, against 20 barriers for holes by photoemission on MoS₂ and WS₂ of one or more layers. A change of insulator was 1.31 eV off (root mean square), where 0.5 was allowed and predicting no change gives 1.28. The values were 1.0 eV off, and the worst, one each of TiO₂ and ZnO, 2.5 eV. Three changes of channel on silica were 0.95 eV off, against 0.57. Six conduction edges by internal photoemission were from 0.4 eV too low to 1.4 eV too high. These figures are from before hydrogen was tethered to the anions in the melt. The channel's gap, which the barrier for electrons subtracts, is unchecked, as are the density, the permittivity and the bonds.", "properties": {}}, "caveats": ["The barriers rest on the dipoles of the film's faces, which the potential and the assumed amount of hydrogen set, and the standard errors leave that out. The potential feels no long-range field, and nothing keeps a film unpolarised. So a stack's barriers are for the film's middle, between faces whose own can differ by 2 eV. An insulator that is grown on a sheet may meet it quite differently, and its screening of the sheet's gap isn't included.", "A stack has a gap if r²SCAN gives it over 0.3 eV at its one k-point. The others are averaged in, and the mean is unsound if they are the majority.", "By our own rule, a cell is partly crystallised if its cations' strongest Bragg peak is over half a perfect crystal's. Glassy ones have 0.15 to 0.4 of it, and some lie between.", "The hybrid's gaps of these glasses can miss those of real films by about 2 eV either way. Silica's is 9.9 eV against a measured 8.9 (Afanas'ev and Stesmans, 2000).", "The quick quench leaves defects in some films, such as molecules of water, or silicon with under four anions."], "this_stack": {"electron_barrier_ev": 0.131, "hole_barrier_ev": 2.839, "r2scan_gap_at_one_k_point_ev": 1.14}, "mean_of_all_stacks": {"electron_barrier_ev": -0.237, "hole_barrier_ev": 3.215, "percent_with_a_gap": 93.75}, "partly_crystallised": false, "strongest_bragg_peak_of_the_cations": 0.137, "closest_pair_across_without_hydrogen": {"atoms": "Te–Ga", "angstrom": 2.68}, "hydrogens_on_no_anion": 0, "oxygens_with_two_or_more_hydrogens": 0, "silicons_with_under_four_anions": 0, "quench_ps": 15.6, "structure_from_learned_potential": {"lattice_angstrom": [[12.271, 0.0, 0.0], [-6.135, 10.627, 0.0], [0.0, 0.0, 27.824]], "sites_fractional": [["Mo", 0.1825, 0.6962, 0.0457], ["Te", 0.8485, 0.3636, 0.9804], ["Te", 0.8487, 0.3633, 0.1095], ["Mo", 0.3459, 0.0271, 0.0463], ["Te", 0.0158, 0.6963, 0.981], ["Te", 0.0158, 0.696, 0.1103], ["Mo", 0.1838, 0.1967, 0.0439], ["Te", 0.85, 0.8627, 0.9806], ["Te", 0.8487, 0.8627, 0.1105], ["Mo", 0.3498, 0.5297, 0.0441], ["Te", 0.0135, 0.1956, 0.9801], ["Te", 0.0157, 0.1967, 0.1067], ["Mo", 0.5156, 0.8631, 0.0456], ["Te", 0.1818, 0.5304, 0.9802], ["Te", 0.1834, 0.5282, 0.1099], ["Mo", 0.5173, 0.3655, 0.0443], ["Te", 0.1809, 0.0269, 0.9801], ["Te", 0.1818, 0.0316, 0.1105], ["Mo", 0.6834, 0.6972, 0.0455], ["Te", 0.3499, 0.3631, 0.9789], ["Te", 0.3519, 0.3644, 0.108], ["Mo", 0.8466, 0.0274, 0.0454], ["Te", 0.5173, 0.6975, 0.9804], ["Te", 0.5152, 0.6956, 0.1095], ["Mo", 0.6831, 0.1952, 0.0453], ["Te", 0.3479, 0.8623, 0.9809], ["Te", 0.3488, 0.8622, 0.1105], ["Mo", 0.8488, 0.5303, 0.0454], ["Te", 0.5125, 0.1937, 0.9833], ["Te", 0.516, 0.1971, 0.1096], ["Mo", 0.016, 0.8633, 0.0459], ["Te", 0.6844, 0.5321, 0.9805], ["Te", 0.6821, 0.5298, 0.1099], ["Mo", 0.0151, 0.3647, 0.0447], ["Te", 0.6818, 0.0273, 0.9806], ["Te", 0.6824, 0.029, 0.1104], ["O", 0.6323, 0.9013, 0.3715], ["Si", 0.3623, 0.7967, 0.677], ["O", 0.0325, 0.0482, 0.7068], ["Si", 0.7893, 0.6932, 0.8007], ["Ga", 0.0512, 0.2496, 0.2101], ["O", 0.8542, 0.6025, 0.3399], ["O", 0.6963, 0.2525, 0.347], ["N", 0.7253, 0.3836, 0.7134], ["Ga", 0.1549, 0.5867, 0.7492], ["O", 0.563, 0.1433, 0.5879], ["O", 0.3496, 0.7558, 0.5338], ["O", 0.7868, 0.3469, 0.8063], ["Si", 0.7203, 0.7153, 0.6954], ["Ga", 0.2033, 0.7659, 0.5414], ["Si", 0.5898, 0.9643, 0.7348], ["Ga", 0.5126, 0.7095, 0.2595], ["O", 0.4865, 0.0412, 0.3189], ["O", 0.6027, 0.5317, 0.5393], ["O", 0.8676, 0.4721, 0.2531], ["O", 0.7034, 0.4334, 0.6182], ["O", 0.7201, 0.1299, 0.5142], ["O", 0.9782, 0.2887, 0.5468], ["Ga", 0.7973, 0.1539, 0.2352], ["Si", 0.0724, 0.7698, 0.8131], ["O", 0.3517, 0.8774, 0.2589], ["Ga", 0.184, 0.983, 0.4892], ["O", 0.6614, 0.899, 0.7612], ["O", 0.7992, 0.8265, 0.6557], ["Ga", 0.9204, 0.3339, 0.7784], ["O", 0.6335, 0.6563, 0.2665], ["O", 0.1465, 0.6768, 0.335], ["Ga", 0.8675, 0.2352, 0.3525], ["Ga", 0.2721, 0.2491, 0.4865], ["N", 0.0023, 0.4462, 0.7307], ["O", 0.3627, 0.9196, 0.6496], ["Ga", 0.6169, 0.6528, 0.4323], ["Ga", 0.525, 0.0635, 0.6443], ["Si", 0.9772, 0.1193, 0.7426], ["O", 0.3138, 0.3637, 0.7024], ["N", 0.2623, 0.1236, 0.6325], ["Ga", 0.9854, 0.149, 0.8371], ["N", 0.6136, 0.09, 0.7687], ["N", 0.6301, 0.0194, 0.6765], ["Ga", 0.0695, 0.5475, 0.471], ["O", 0.6805, 0.5475, 0.7983], ["N", 0.3291, 0.3473, 0.2986], ["Ga", 0.3654, 0.232, 0.683], ["O", 0.0417, 0.5932, 0.4129], ["Ga", 0.4682, 0.3171, 0.3036], ["O", 0.4063, 0.7031, 0.3143], ["O", 0.8302, 0.1407, 0.4094], ["Ga", 0.9217, 0.0431, 0.2811], ["O", 0.6224, 0.9198, 0.5688], ["Ga", 0.1671, 0.3093, 0.3258], ["O", 0.6129, 0.3868, 0.8846], ["O", 0.3195, 0.3317, 0.8099], ["O", 0.3853, 0.5925, 0.2233], ["O", 0.2156, 0.8585, 0.49], ["O", 0.0066, 0.9116, 0.493], ["O", 0.753, 0.7828, 0.5482], ["O", 0.5389, 0.2815, 0.7798], ["N", 0.2171, 0.2882, 0.2005], ["O", 0.8753, 0.945, 0.4176], ["Ga", 0.5914, 0.2057, 0.7333], ["Si", 0.4617, 0.502, 0.555], ["Ga", 0.6983, 0.2915, 0.5969], ["O", 0.5206, 0.3939, 0.68], ["O", 0.8306, 0.1275, 0.2993], ["Si", 0.1651, 0.113, 0.5888], ["N", 0.0908, 0.8687, 0.6807], ["Ga", 0.137, 0.9802, 0.7361], ["O", 0.4667, 0.6377, 0.541], ["O", 0.4409, 0.8487, 0.7263], ["O", 0.0992, 0.1318, 0.2887], ["O", 0.7477, 0.6005, 0.6828], ["Ga", 0.9108, 0.548, 0.5715], ["Ga", 0.0848, 0.717, 0.658], ["O", 0.1749, 0.9251, 0.3186], ["O", 0.1266, 0.6944, 0.7845], ["O", 0.0298, 0.2381, 0.3655], ["N", 0.7512, 0.7882, 0.8338], ["Si", 0.553, 0.1477, 0.3625], ["N", 0.3457, 0.1524, 0.8588], ["O", 0.9066, 0.0869, 0.2179], ["Si", 0.7079, 0.9943, 0.5238], ["Ga", 0.6655, 0.0186, 0.4216], ["O", 0.1287, 0.3794, 0.271], ["N", 0.793, 0.7755, 0.749], ["Ga", 0.2975, 0.4323, 0.2435], ["Ga", 0.4778, 0.7749, 0.5787], ["N", 0.7545, 0.6723, 0.4645], ["O", 0.0872, 0.2432, 0.7704], ["O", 0.2154, 0.4749, 0.3641], ["O", 0.4233, 0.4777, 0.6096], ["Ga", 0.7704, 0.8726, 0.3612], ["N", 0.6465, 0.6912, 0.3657], ["O", 0.1578, 0.8081, 0.5985], ["Ga", 0.2359, 0.9597, 0.6374], ["Si", 0.7745, 0.8824, 0.7844], ["Ga", 0.3014, 0.4772, 0.4185], ["Ga", 0.536, 0.9759, 0.2639], ["Ga", 0.2495, 0.3833, 0.7613], ["Ga", 0.3248, 0.0008, 0.2904], ["Ga", 0.9109, 0.9087, 0.5451], ["O", 0.4098, 0.7342, 0.6376], ["O", 0.1532, 0.6014, 0.2447], ["O", 0.9365, 0.3111, 0.2143], ["O", 0.2866, 0.133, 0.7394], ["O", 0.603, 0.8767, 0.2546], ["O", 0.8696, 0.0415, 0.5366], ["Ga", 0.0878, 0.5141, 0.3638], ["Ga", 0.0032, 0.4366, 0.2635], ["O", 0.897, 0.1122, 0.6242], ["Ga", 0.3046, 0.1868, 0.3949], ["Ga", 0.2415, 0.197, 0.2501], ["O", 0.4791, 0.1594, 0.6837], ["O", 0.2187, 0.1092, 0.5359], ["O", 0.2656, 0.5367, 0.7639], ["Ga", 0.9657, 0.9139, 0.661], ["O", 0.1168, 0.9101, 0.7928], ["O", 0.1201, 0.794, 0.8694], ["Si", 0.9625, 0.1646, 0.5748], ["O", 0.3576, 0.3931, 0.5206], ["Ga", 0.795, 0.1341, 0.6648], ["N", 0.6127, 0.1425, 0.882], ["O", 0.0267, 0.9737, 0.5959], ["O", 0.3263, 0.3396, 0.4223], ["O", 0.86, 0.6509, 0.5486], ["O", 0.0965, 0.2085, 0.47], ["Ga", 0.5108, 0.2164, 0.8784], ["N", 0.3731, 0.1585, 0.2595], ["O", 0.1109, 0.2079, 0.58], ["Ga", 0.3731, 0.2165, 0.7951], ["Ga", 0.8863, 0.4225, 0.6842], ["N", 0.893, 0.9056, 0.3161], ["O", 0.5693, 0.6572, 0.6918], ["Ga", 0.994, 0.1198, 0.4131], ["Ga", 0.0143, 0.6932, 0.3657], ["Ga", 0.0548, 0.9568, 0.3421], ["Ga", 0.3689, 0.6481, 0.4911], ["O", 0.3002, 0.127, 0.4558], ["Ga", 0.0875, 0.344, 0.4917], ["Si", 0.6712, 0.4512, 0.6727], ["O", 0.2117, 0.6985, 0.6895], ["N", 0.2097, 0.5084, 0.4723], ["Ga", 0.2431, 0.223, 0.8675], ["O", 0.0616, 0.6016, 0.532], ["Ga", 0.785, 0.4271, 0.3171], ["O", 0.8815, 0.2206, 0.8279], ["O", 0.8182, 0.2878, 0.6399], ["Si", 0.7397, 0.653, 0.5265], ["Ga", 0.5048, 0.7314, 0.3686], ["N", 0.0902, 0.1863, 0.8877], ["Ga", 0.7054, 0.4232, 0.781], ["Ga", 0.7004, 0.1693, 0.825], ["Ga", 0.9029, 0.817, 0.4417], ["O", 0.6376, 0.1161, 0.2286], ["O", 0.8901, 0.1697, 0.7194], ["Ga", 0.4499, 0.5016, 0.6738], ["O", 0.133, 0.0945, 0.3844], ["Ga", 0.8416, 0.2875, 0.5103], ["N", 0.4528, 0.6419, 0.4312], ["O", 0.0151, 0.8269, 0.3947], ["O", 0.9636, 0.5616, 0.6366], ["O", 0.4478, 0.2036, 0.3625], ["O", 0.6582, 0.9204, 0.4735], ["Ga", 0.693, 0.5988, 0.3232], ["N", 0.94, 0.4063, 0.3299], ["N", 0.908, 0.0226, 0.7899], ["N", 0.6346, 0.4339, 0.3041], ["O", 0.8051, 0.3872, 0.5461], ["O", 0.9585, 0.3715, 0.4641], ["Ga", 0.2695, 0.7212, 0.2894], ["O", 0.9178, 0.6905, 0.8132], ["O", 0.5571, 0.0796, 0.4112], ["H", 0.8184, 0.4421, 0.2241], ["H", 0.6265, 0.6017, 0.2403], ["H", 0.2012, 0.5895, 0.2195], ["H", 0.4237, 0.1668, 0.2291], ["H", 0.5799, 0.4352, 0.8697], ["H", 0.6815, 0.2008, 0.9054], ["H", 0.1836, 0.8809, 0.8741], ["H", 0.7677, 0.8118, 0.8688]]}, "structure_after_r2scan": {"lattice_angstrom": [[12.271, 0.0, 0.0], [-6.135, 10.627, 0.0], [0.0, 0.0, 27.824]], "sites_fractional": [["Mo", 0.1991, 0.7241, 0.045], ["Te", 0.8489, 0.3907, 0.976], ["Te", 0.8448, 0.3893, 0.1122], ["Mo", 0.3302, 0.0387, 0.0446], ["Te", 0.0145, 0.723, 0.9865], ["Te", 0.0138, 0.7219, 0.1031], ["Mo", 0.2007, 0.2234, 0.044], ["Te", 0.8488, 0.89, 0.9771], ["Te", 0.8477, 0.887, 0.1136], ["Mo", 0.3299, 0.5383, 0.0441], ["Te", 0.0129, 0.2232, 0.9853], ["Te", 0.0151, 0.2237, 0.0979], ["Mo", 0.5145, 0.9067, 0.045], ["Te", 0.1804, 0.5577, 0.9767], ["Te", 0.1827, 0.5572, 0.1124], ["Mo", 0.5158, 0.409, 0.0429], ["Te", 0.1789, 0.0542, 0.9766], ["Te", 0.1822, 0.0573, 0.1125], ["Mo", 0.6995, 0.7232, 0.045], ["Te", 0.3468, 0.3895, 0.9755], ["Te", 0.3523, 0.3913, 0.1112], ["Mo", 0.8293, 0.0356, 0.046], ["Te", 0.5152, 0.7231, 0.9865], ["Te", 0.5144, 0.7222, 0.103], ["Mo", 0.6991, 0.2221, 0.0437], ["Te", 0.3484, 0.8897, 0.9767], ["Te", 0.3483, 0.8909, 0.1128], ["Mo", 0.8294, 0.5384, 0.0442], ["Te", 0.5128, 0.2226, 0.987], ["Te", 0.5156, 0.2244, 0.1023], ["Mo", 0.0146, 0.9068, 0.0452], ["Te", 0.684, 0.5601, 0.9759], ["Te", 0.6801, 0.5553, 0.112], ["Mo", 0.0137, 0.4103, 0.045], ["Te", 0.6829, 0.0519, 0.9774], ["Te", 0.6809, 0.0564, 0.1126], ["O", 0.6303, 0.8955, 0.3718], ["Si", 0.3627, 0.793, 0.678], ["O", 0.0324, 0.0448, 0.707], ["Si", 0.7878, 0.6885, 0.7976], ["Ga", 0.0369, 0.223, 0.1939], ["O", 0.857, 0.5961, 0.3393], ["O", 0.6928, 0.2452, 0.3457], ["N", 0.7265, 0.3807, 0.7154], ["Ga", 0.1547, 0.5806, 0.7493], ["O", 0.5652, 0.1377, 0.5882], ["O", 0.3519, 0.7553, 0.5362], ["O", 0.7866, 0.3403, 0.8062], ["Si", 0.7219, 0.712, 0.6935], ["Ga", 0.2028, 0.7614, 0.5432], ["Si", 0.5904, 0.961, 0.7354], ["Ga", 0.5137, 0.7004, 0.2596], ["O", 0.4842, 0.0318, 0.3204], ["O", 0.6042, 0.5285, 0.5399], ["O", 0.8592, 0.4495, 0.254], ["O", 0.7051, 0.4292, 0.6195], ["O", 0.7233, 0.1261, 0.5128], ["O", 0.9781, 0.2839, 0.5478], ["Ga", 0.7987, 0.1458, 0.2349], ["Si", 0.0684, 0.7618, 0.8124], ["O", 0.3534, 0.8696, 0.2591], ["Ga", 0.1855, 0.9792, 0.4897], ["O", 0.6629, 0.8963, 0.7614], ["O", 0.801, 0.8229, 0.6537], ["Ga", 0.9178, 0.3254, 0.7778], ["O", 0.6351, 0.6482, 0.2677], ["O", 0.1467, 0.6676, 0.3345], ["Ga", 0.8773, 0.2272, 0.3498], ["Ga", 0.2723, 0.2442, 0.486], ["N", 0.0041, 0.4391, 0.7307], ["O", 0.3628, 0.9154, 0.6506], ["Ga", 0.6193, 0.6536, 0.4342], ["Ga", 0.5254, 0.059, 0.6451], ["Si", 0.9784, 0.1163, 0.7433], ["O", 0.3147, 0.3589, 0.7028], ["N", 0.264, 0.1196, 0.6331], ["Ga", 0.9865, 0.1451, 0.8382], ["N", 0.6151, 0.0872, 0.7689], ["N", 0.6304, 0.0144, 0.6769], ["Ga", 0.0717, 0.5446, 0.4717], ["O", 0.6751, 0.5463, 0.7921], ["N", 0.3199, 0.3322, 0.2997], ["Ga", 0.3676, 0.2268, 0.6846], ["O", 0.0431, 0.5906, 0.4137], ["Ga", 0.4661, 0.3093, 0.3045], ["O", 0.4029, 0.6911, 0.3143], ["O", 0.8362, 0.1352, 0.4072], ["Ga", 0.9171, 0.0215, 0.2751], ["O", 0.6253, 0.9172, 0.5684], ["Ga", 0.1856, 0.3375, 0.3316], ["O", 0.6258, 0.3864, 0.8686], ["O", 0.3181, 0.3257, 0.8105], ["O", 0.3933, 0.5828, 0.222], ["O", 0.2159, 0.854, 0.4917], ["O", 0.0084, 0.9087, 0.4932], ["O", 0.7552, 0.7792, 0.5492], ["O", 0.5338, 0.2753, 0.7773], ["N", 0.2052, 0.2778, 0.204], ["O", 0.8768, 0.9408, 0.4173], ["Ga", 0.596, 0.2052, 0.7332], ["Si", 0.4626, 0.4973, 0.5551], ["Ga", 0.6987, 0.2871, 0.5983], ["O", 0.5225, 0.39, 0.6802], ["O", 0.8379, 0.1179, 0.2974], ["Si", 0.1667, 0.1097, 0.5895], ["N", 0.0911, 0.8652, 0.6819], ["Ga", 0.1351, 0.9762, 0.7376], ["O", 0.4681, 0.6343, 0.5432], ["O", 0.4411, 0.845, 0.7273], ["O", 0.0889, 0.0685, 0.2789], ["O", 0.7512, 0.5983, 0.6822], ["Ga", 0.9108, 0.5428, 0.5731], ["Ga", 0.0845, 0.7132, 0.6597], ["O", 0.1781, 0.9109, 0.3218], ["O", 0.1265, 0.6912, 0.7828], ["O", 0.0375, 0.23, 0.3615], ["N", 0.752, 0.7827, 0.8321], ["Si", 0.5522, 0.1407, 0.3628], ["N", 0.3482, 0.1537, 0.862], ["O", 0.895, 0.0679, 0.2132], ["Si", 0.7111, 0.9908, 0.5233], ["Ga", 0.6704, 0.0165, 0.4211], ["O", 0.1481, 0.4084, 0.2792], ["N", 0.7949, 0.7753, 0.7469], ["Ga", 0.2858, 0.4261, 0.242], ["Ga", 0.4813, 0.7736, 0.5804], ["N", 0.7571, 0.6706, 0.4654], ["O", 0.0885, 0.2401, 0.771], ["O", 0.2158, 0.4757, 0.3723], ["O", 0.4201, 0.4651, 0.6092], ["Ga", 0.7687, 0.8673, 0.3618], ["N", 0.6441, 0.6848, 0.3673], ["O", 0.1573, 0.8036, 0.6], ["Ga", 0.2356, 0.9551, 0.6389], ["Si", 0.7768, 0.8801, 0.7837], ["Ga", 0.3062, 0.475, 0.4246], ["Ga", 0.537, 0.9676, 0.2658], ["Ga", 0.2513, 0.379, 0.7618], ["Ga", 0.3245, 0.9928, 0.2907], ["Ga", 0.9131, 0.9044, 0.5454], ["O", 0.4112, 0.7311, 0.6386], ["O", 0.1421, 0.6023, 0.2429], ["O", 0.9436, 0.3001, 0.2156], ["O", 0.2854, 0.1273, 0.7406], ["O", 0.6039, 0.868, 0.2574], ["O", 0.8718, 0.0376, 0.5366], ["Ga", 0.0841, 0.509, 0.3647], ["Ga", 0.0054, 0.4282, 0.2633], ["O", 0.8945, 0.1056, 0.6244], ["Ga", 0.302, 0.1793, 0.3939], ["Ga", 0.2348, 0.187, 0.2522], ["O", 0.4806, 0.1552, 0.684], ["O", 0.22, 0.1075, 0.5361], ["O", 0.267, 0.5326, 0.764], ["Ga", 0.9667, 0.9102, 0.6616], ["O", 0.1142, 0.9042, 0.7941], ["O", 0.1111, 0.7786, 0.8691], ["Si", 0.9625, 0.1596, 0.5756], ["O", 0.3605, 0.3928, 0.5183], ["Ga", 0.7956, 0.1305, 0.6657], ["N", 0.617, 0.1456, 0.8837], ["O", 0.0291, 0.9697, 0.5962], ["O", 0.3257, 0.3341, 0.4216], ["O", 0.8616, 0.6465, 0.5496], ["O", 0.0988, 0.2067, 0.4691], ["Ga", 0.5127, 0.2169, 0.8824], ["N", 0.3733, 0.1535, 0.2607], ["O", 0.1112, 0.2038, 0.5808], ["Ga", 0.3723, 0.2099, 0.797], ["Ga", 0.8854, 0.4189, 0.6858], ["N", 0.8846, 0.8906, 0.3159], ["O", 0.5708, 0.6527, 0.6891], ["Ga", 0.9991, 0.1141, 0.411], ["Ga", 0.0193, 0.693, 0.3645], ["Ga", 0.0568, 0.9536, 0.3352], ["Ga", 0.3711, 0.6477, 0.494], ["O", 0.2973, 0.1211, 0.4551], ["Ga", 0.0886, 0.3399, 0.4933], ["Si", 0.6736, 0.4477, 0.6744], ["O", 0.2124, 0.6938, 0.69], ["N", 0.2119, 0.5061, 0.4764], ["Ga", 0.2402, 0.2185, 0.8685], ["O", 0.0618, 0.5974, 0.533], ["Ga", 0.7822, 0.4165, 0.3175], ["O", 0.8806, 0.2139, 0.8281], ["O", 0.8191, 0.2841, 0.641], ["Si", 0.7419, 0.6496, 0.5273], ["Ga", 0.5037, 0.7246, 0.3687], ["N", 0.0882, 0.1821, 0.8899], ["Ga", 0.6954, 0.4135, 0.7884], ["Ga", 0.7002, 0.1641, 0.826], ["Ga", 0.9061, 0.8138, 0.4413], ["O", 0.6388, 0.1094, 0.2315], ["O", 0.8904, 0.1665, 0.7204], ["Ga", 0.4508, 0.495, 0.6734], ["O", 0.1327, 0.0857, 0.3817], ["Ga", 0.8434, 0.2848, 0.511], ["N", 0.4548, 0.6408, 0.4338], ["O", 0.0144, 0.8214, 0.3943], ["O", 0.9641, 0.5579, 0.6379], ["O", 0.4466, 0.1956, 0.3636], ["O", 0.663, 0.9169, 0.473], ["Ga", 0.6977, 0.596, 0.3248], ["N", 0.9398, 0.3972, 0.3301], ["N", 0.9109, 0.0188, 0.7904], ["N", 0.6325, 0.4285, 0.3068], ["O", 0.8062, 0.3827, 0.5473], ["O", 0.9612, 0.3682, 0.465], ["Ga", 0.2672, 0.711, 0.2876], ["O", 0.9137, 0.6807, 0.8101], ["O", 0.5608, 0.076, 0.4119], ["H", 0.8126, 0.4315, 0.2243], ["H", 0.6185, 0.5837, 0.244], ["H", 0.1716, 0.6061, 0.2102], ["H", 0.4241, 0.1622, 0.2304], ["H", 0.5878, 0.4388, 0.8655], ["H", 0.6885, 0.2091, 0.9052], ["H", 0.1731, 0.8649, 0.876], ["H", 0.7661, 0.804, 0.8673]]}, "definitions": "The barrier for holes is the channel's valence edge less the insulator's, and that for electrons is the insulator's conduction edge less the channel's. By our own rule, the glass's valence edge passes over one filled level for every 20 anions, which in oxides usually puts it 0.2 to 0.7 eV under the highest, and with nitrogen can put it further. Its conduction edge passes over up to as many empty levels that are spread over fewer than ten atoms.", "run_times": ["r²SCAN and HSE06 on the channel in our DFT code, 2 runs (3 to 12 atoms): 17 to 235 s each on 16 vCPUs (AMD EPYC, Intel Xeon).", "melt, quench and vibrations of the glass with PET-MAD, 6 runs (125 atoms): 1,916 to 2,799 s each on 4 vCPUs (AMD EPYC).", "r²SCAN relaxation of the glass in our DFT code, 6 runs (125 atoms): 270 to 774 s each on 16 vCPUs (AMD EPYC, Intel Xeon).", "levels of the glass in our DFT code, once with HSE06 and twice with dielectric-dependent PBE0, 6 runs (125 atoms): 382 to 780 s each on 16 vCPUs (AMD EPYC).", "melt and quench of the film with PET-MAD, 16 runs (183 atoms): 1,636 to 3,829 s each on 4 vCPUs (AMD EPYC, Intel Xeon).", "relaxation of the sheet on the film with PET-MAD and D3, 16 runs (219 atoms): 461 to 968 s each on 4 vCPUs (AMD EPYC, Intel Xeon).", "r²SCAN+rVV10 relaxation of the stack in our DFT code, 16 runs (219 atoms): 124 to 299 s each on 16 vCPUs (AMD EPYC, Intel Xeon)."]}